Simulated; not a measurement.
{"formula": "K2CaSnSe4", "space_group": "I-42m", "property": "Bader charges", "method": {"name": "r²SCAN+rVV10, with Bader's analysis of the density", "program": "our DFT code", "known_error": "In our tests on over 100 crystals, our DFT code's and VASP's mean charges of an element differed by 0.01 e in the median, and by about 0.3 e at most, in perchlorates, where our DFT code's match a calculation with all the electrons."}, "notes": ["A Bader charge is not an oxidation state: in a salt it's usually smaller, and in an alloy it also counts how the atoms share the space.", "Our own script averages the atoms' charges, and gives any maximum of the density on a bond between two like atoms of a non-metal or metalloid to those atoms.", "The values leave out spin–orbit coupling.", "The remaining notes are on the crystal's structure and ground state.", "The gap in r²SCAN+rVV10 is typically 20 to 30% too narrow, by our tests."], "structure": {"cell": {"a": 7.968, "c": 7.231}, "sites": [["K", "4c", 0, 0.5, 0], ["Ca", "2a", 0, 0, 0], ["Sn", "2b", 0, 0, 0.5], ["Se", "8i", 0.1794, 0.1794, 0.2846]], "relaxed_in": "r²SCAN+rVV10", "starting_structure": "a calculated one from the Alexandria database"}, "values": {"mean_charges_e": {"K": 0.8, "Ca": 1.5, "Sn": 1.22, "Se": -1.08}, "mean_basin_volumes_Å3": {"K": 20.6, "Ca": 15.5, "Sn": 20.2, "Se": 38.2}}, "ground_state": {"method": "r²SCAN+rVV10", "program": "our DFT code", "energy_above_hull_meV_per_atom": 32, "magnetic_order": "none"}, "run_times": {"this_property": ["Our DFT code, r²SCAN+rVV10 single point with Bader charges (8 atoms, 192 k-points): 51 s on 4 vCPUs (Intel Xeon)."]}}